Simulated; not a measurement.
{"formula": "Pd4Sb", "space_group": "P-1", "property": "relaxed structure and formation energy", "method": {"name": "r²SCAN", "program": "dft", "known_error": "On compounds other than oxides and halides in our tests, it missed measured formation enthalpies by 0.06 eV per atom and volumes by 1.6% on average. Its competing phases and elements may have used any of our builds. Put on one zero, their energies agreed within 0.13 meV per atom in nine of ten, but about one magnetic run in fifty ended in another state."}, "notes": ["A learned potential took the relaxation's first steps, and DFT finished it. No distortion of lower symmetry was looked for, except any that an order of spins or orbitals brings, so the crystal may be unstable against one.", "The values with spin–orbit coupling rest on a further run, with no atom moved. All the others leave it out.", "The hull is built from a list of measured and predicted phases of these elements, in the same method. Most of those were relaxed by a learned potential and then loosely by DFT, which in a few left the potential's cell as it was.", "In our tests the cohesive energies of 22 transition metals missed by 0.4 eV per atom on average, and a compound carries its elements' errors in proportion.", "The states at the Fermi level are averaged over about 0.1 eV.", "A label such as Pd1 counts that element's sites, in the structure's order.", "The formation energy is relative to fcc Pd (ferromagnetic in r²SCAN, unlike the real metal; the moments lower that metal by about 10 meV per Pd atom) and rhombohedral Sb."], "structure": {"cell": {"a": 4.827, "b": 4.903, "c": 7.47, "alpha": 80.69, "beta": 74.04, "gamma": 72.23}, "sites": [["Pd", "2i", 0.0302, 0.2566, 0.3887], ["Pd", "2i", 0.2107, 0.2096, 0.9942], ["Pd", "2i", 0.4001, 0.6938, 0.8185], ["Pd", "2i", 0.4475, 0.2359, 0.5971], ["Sb", "2i", 0.1391, 0.7591, 0.2298]], "relaxed_in": "r²SCAN", "before_relaxation": {"source": "a guess, made by putting other elements into another crystal's structure, and relaxing or resizing it with learned potentials", "space_group": "P-1", "cell": {"a": 4.817, "b": 4.856, "c": 7.507, "alpha": 83, "beta": 72.6, "gamma": 72.9}, "sites": [["Pd", "2i", 0.0428, 0.2512, 0.3949], ["Pd", "2i", 0.2323, 0.2315, 0.9978], ["Pd", "2i", 0.3724, 0.727, 0.8031], ["Pd", "2i", 0.4469, 0.244, 0.6007], ["Sb", "2i", 0.1494, 0.7486, 0.2138]]}}, "values": {"formation_energy_eV_per_atom": -0.353, "energy_above_hull_meV_per_atom": 6, "cohesive_energy_eV_per_atom": 4.14, "band_gap_eV": 0.0, "states_at_fermi_level_per_eV_per_atom": 0.46, "unenhanced_sommerfeld_coefficient_mJ_per_K2_per_mol_of_atoms": 1.08, "density_g_per_cm3": 11.27, "volume_Å3_per_atom": 16.13, "magnetic_order": "none", "formation_energy_with_spin_orbit_eV_per_atom": -0.346, "band_gap_with_spin_orbit_eV": 0.0, "states_at_fermi_level_with_spin_orbit_per_eV_per_atom": 0.46, "dimensions_of_bonding": 3, "is_polar": false, "nearest_neighbours_Å": {"Pd–Sb": 2.61}, "neighbours": {"Pd1": "3 Sb (1 at 2.69, 1 at 2.73 and 1 at 2.74 Å) and 9 Pd at 2.82 to 3.02 Å [cuboctahedron]", "Pd2": "3 Sb (2 at 2.64 and 1 at 3.16 Å) and 8 Pd at 2.80 to 2.95 Å", "Pd3": "3 Sb (1 at 2.61, 1 at 3.01 and 1 at 3.17 Å) and 10 Pd at 2.80 to 3.25 Å", "Pd4": "2 Sb at 2.67 and 2.76 Å and 10 Pd at 2.77 to 2.97 Å [cuboctahedron]", "Sb": "11 Pd at 2.61 to 3.17 Å"}, "lowest_mixture_of_other_formulas": [{"formula": "Pd5Sb", "space_group": "C2/m", "share_of_atoms": 0.64, "formation_energy_eV_per_atom": -0.315, "structure_is_by_analogy": true}, {"formula": "Pd20Sb7", "space_group": "R-3", "share_of_atoms": 0.36, "formation_energy_eV_per_atom": -0.439, "structure_is_from": "the Materials Project"}], "energy_above_that_mixture_meV_per_atom": 6}, "notes_on_the_results": {"notes": ["Another structure of this formula, one built by analogy with a form of Pd₄P, in space group Amm2, lies 82 meV per atom above the crystal.", "No lower state came from starting with parallel spins."]}, "run_times": {"relaxation_and_ground_state": ["The learned potential PET-MAD, first guess at the structure, which DFT may not use (10 atoms): 13 s on 4 vCPUs (Intel Xeon).", "r²SCAN single point (10 atoms, 75 k-points, spin-polarised): 19 s on 4 vCPUs (Intel Xeon).", "r²SCAN single point, 4 runs (10 atoms): from 11 s (224 k-points, spin-polarised, light settings) to 22 s (224 k-points, light settings) on 16 vCPUs, summing to 64 s.", "r²SCAN relaxation (10 atoms, 280 k-points, 8 steps): 30 s on 16 vCPUs (AMD EPYC).", "r²SCAN single point with band energies (10 atoms, 315 k-points, bands at 676 k-points): 64 s on 16 vCPUs (Intel Xeon).", "r²SCAN single point with density of states (10 atoms, 120 k-points, 960-point k-mesh for the density of states): 14 s on 16 vCPUs (AMD EPYC).", "r²SCAN+SOC single point with density of states (10 atoms, 120 k-points, 960-point k-mesh for the density of states): 53 s on 16 vCPUs (AMD EPYC).", "Together these used 62 vCPU-minutes."]}}